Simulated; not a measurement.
{"material": "amorphous SiO₂/largely crystalline HfO₂ with an oxide layer of 75% V and 25% La", "family": "dipole layers between amorphous silica and largely crystalline hafnia", "design": {"dopant": "La", "codopant": "V", "share": 75}, "added_cations_1e14_per_cm2": {"La": 1.81, "V": 5.44}, "method": "Learned potentials made this structure. NEP89 quenched the two films, and PET-MAD relaxed them, and then, with every mass set to 25 u, melted the middle of the stack at 5000 K, held it at 3200 K for 4.5 ps, cooled it to 1400 K in 9 ps and then to 100 K, and relaxed it. r²SCAN at 500 eV (PAW, Γ point, dipole correction) then relaxed it for up to 12 steps, towards 0.12 eV/Å. Atoms tagged 0 stayed where the potentials put them, and those tagged 2 moved as one body. The undoped stacks' and crystalline oxides' values were calculated beforehand in the DFT code, with the same PAW files. A threshold shift is the vacuum step of a blank, which is the same stack with a layer of HfO₂, less this stack's.", "check_against_measurements": "This method missed its check: for six elements, differences between mean shifts were 0.32 V off, where 0.25 was allowed and predicting no change gives 0.44. That supports a large change's direction, and not its size. The other quantities are unchecked. No measured shift was compared for V.", "limits": "There is no silicon channel, gate metal or fixed charge, and the layer was put at the interface by hand. The potentials have no explicit long-range electrostatics. PET-MAD's energies favour large dipoles more than r²SCAN's do, so it probably exaggerates differences between layers. The slab's free faces can set its gap. The melt's height is fixed by an assumed volume for each oxide, which the added thickness mostly repeats.", "note": "This is one small glass. Its step scatters from glass to glass by 0.6 to 1.2 V, depending on the layer, so only the mean of many is a prediction. A state's shares are as the DFT code divides it among the atoms, and another division would give other shares.", "zero_of_the_shifts": "The blank only adds HfO₂ to HfO₂, which should shift nothing, yet its vacuum step lies 0.26 ± 0.05 V from that of the stack with no layer, for an unknown cause. So the zero of these shifts is unsure by about that much, and those from the blank were mostly more negative than the measured ones.", "threshold_shift_of_all_cells_V": {"mean": -0.343, "standard_error": 0.073, "cells": 127, "mean_from_the_stack_with_no_layer": -0.077}, "r2SCAN": {"vacuum_step_hafnia_less_silica_eV": -0.261, "slab_gap_eV": 1.959, "highest_filled_state_shares": {"O": 0.93, "Si": 0.0, "Hf": 0.05, "La": 0.02, "V": 0.0}, "lowest_empty_state_shares": {"O": 0.24, "Si": 0.01, "Hf": 0.01, "La": 0.0, "V": 0.74}, "threshold_shift_V": -1.264, "largest_force_left_eV_per_angstrom": 0.089, "dopants": {"La": {"effective_coordination_number": 5.17, "oxygen_bond_angstrom": 2.44, "share_of_its_oxygens_on_Si": 0.15, "share_of_its_oxygens_on_Hf": 0.77}, "V": {"effective_coordination_number": 3.7, "oxygen_bond_angstrom": 1.713, "share_of_its_oxygens_on_Si": 0.21, "share_of_its_oxygens_on_Hf": 0.62}}, "Si_O_Si_bridges": 45, "oxygens_on_one_Si": 6, "O_O_bonds": 0}, "structure_from_the_learned_potentials": {"cell_angstrom": [10.5, 10.5, 30.0], "elements": "O Si Si O O O Si O O O O Si O Si Si O Si Si O O O Si Si O O O O O O O O O Si O O O Si Si O O O Si O O O O Si O Si O Si O O O O Si O O Si Si O O Si Si O O Si O Si O O O Hf O O Hf O O Hf O O O Hf Hf Hf O O Hf O O Hf O O Hf O O O Hf O O O O O O Hf Hf O O O O O O O O O O O Hf Hf O O O O O O Hf Hf O O Hf O O Hf Hf Hf O O O O Hf O Hf Hf Hf O La O V V V O O O V O La V O V O O O O O O O O O O O", "tags": "11011110011110101111101110110111100101000000001100000110011111001001000012212211222112212211122211111112211121121222122111212212221122222111122111111111111111111111111111", "positions_angstrom": [[1.357, 2.556, 9.854], [2.075, 8.213, 9.439], [0.545, 3.571, 8.912], [3.797, 4.864, 13.67], [10.403, 4.59, 10.004], [7.953, 2.566, 11.981], [4.342, 1.813, 11.737], [4.433, 6.752, 5.325], [5.133, 9.379, 5.821], [7.193, 9.903, 9.835], [4.842, 5.479, 9.53], [9.674, 5.762, 10.821], [8.822, 0.406, 13.193], [8.955, 9.348, 6.961], [4.712, 4.843, 12.354], [5.259, 4.156, 5.381], [0.841, 8.056, 12.015], [9.326, 9.49, 13.827], [2.326, 7.62, 12.52], [5.078, 1.154, 10.439], [8.665, 5.111, 11.894], [8.358, 6.497, 8.215], [3.767, 7.855, 11.82], [4.51, 3.444, 11.545], [2.729, 1.599, 11.78], [4.256, 7.725, 7.762], [8.879, 6.65, 9.731], [0.063, 6.677, 11.77], [6.817, 6.023, 8.139], [9.245, 3.743, 14.434], [0.222, 9.097, 13.055], [2.144, 7.714, 19.678], [6.151, 0.618, 9.366], [9.848, 2.943, 7.937], [9.446, 10.3, 8.175], [6.332, 4.74, 12.687], [4.066, 5.213, 5.759], [1.481, 2.595, 11.496], [5.896, 3.523, 7.791], [5.955, 1.586, 5.866], [10.474, 4.151, 5.648], [6.244, 3.152, 6.245], [1.408, 8.662, 7.998], [2.59, 8.597, 5.758], [10.284, 9.016, 6.036], [8.441, 7.936, 7.535], [7.464, 4.071, 11.667], [9.398, 0.742, 10.632], [6.064, 0.06, 6.479], [7.864, 3.404, 6.059], [1.165, 8.214, 6.465], [2.559, 4.74, 5.311], [1.379, 4.453, 7.814], [7.454, 1.578, 8.978], [0.14, 2.153, 12.27], [1.242, 4.994, 6.263], [0.971, 6.608, 6.294], [2.427, 6.614, 9.255], [9.184, 1.484, 12.063], [8.498, 0.356, 9.375], [4.577, 6.416, 11.835], [6.974, 4.18, 10.125], [9.262, 3.897, 6.723], [3.867, 6.323, 8.552], [3.492, 8.556, 10.348], [5.434, 0.229, 7.979], [4.122, 8.143, 6.164], [0.954, 8.676, 10.507], [6.134, 4.733, 8.852], [9.126, 5.378, 7.365], [7.634, 10.082, 6.322], [3.843, 5.244, 7.358], [2.216, 3.556, 17.113], [5.571, 7.61, 22.872], [5.57, 10.333, 22.679], [7.131, 5.776, 17.484], [9.071, 7.61, 22.871], [7.323, 5.124, 24.633], [5.427, 0.117, 20.432], [8.51, 4.648, 18.541], [9.073, 10.333, 22.679], [0.32, 2.683, 24.683], [9.071, 3.831, 24.26], [2.219, 2.086, 20.072], [1.79, 9.43, 20.653], [3.82, 5.124, 24.634], [9.069, 2.359, 22.871], [8.799, 4.532, 20.654], [3.82, 7.932, 24.686], [7.32, 2.682, 24.689], [3.328, 0.483, 17.299], [9.52, 0.587, 18.304], [7.782, 2.301, 17.054], [9.072, 9.08, 24.262], [0.322, 7.932, 24.685], [0.322, 10.375, 24.636], [9.326, 2.642, 19.933], [8.131, 7.971, 19.981], [2.148, 0.144, 19.189], [7.683, 6.325, 20.924], [3.418, 2.312, 18.448], [10.441, 1.779, 16.257], [3.779, 9.228, 20.951], [0.32, 5.125, 24.634], [2.072, 3.83, 24.26], [4.333, 7.952, 19.446], [3.914, 6.384, 20.986], [5.23, 1.296, 16.61], [7.321, 10.373, 24.636], [1.375, 10.135, 16.849], [7.358, 0.688, 21.026], [9.073, 5.084, 22.676], [9.81, 9.135, 20.259], [2.072, 10.333, 22.679], [5.572, 5.084, 22.678], [5.572, 2.359, 22.873], [6.0, 1.751, 19.179], [5.572, 3.831, 24.261], [7.32, 6.495, 23.16], [0.193, 5.864, 20.897], [0.645, 5.743, 14.308], [0.598, 1.001, 21.063], [2.072, 2.358, 22.871], [3.024, 5.174, 18.477], [3.821, 2.683, 24.686], [3.821, 1.244, 23.162], [9.232, 0.611, 20.367], [7.322, 7.932, 24.688], [2.07, 5.084, 22.677], [2.071, 9.08, 24.261], [6.315, 8.717, 20.163], [2.841, 3.844, 20.668], [0.32, 6.494, 23.159], [5.572, 9.08, 24.262], [0.32, 1.244, 23.161], [2.071, 7.61, 22.869], [3.821, 10.374, 24.637], [5.592, 6.28, 16.106], [1.766, 4.119, 12.075], [9.531, 2.886, 17.924], [3.566, 7.62, 17.393], [7.32, 1.244, 23.162], [3.82, 6.495, 23.16], [2.11, 5.682, 20.352], [0.081, 4.366, 16.695], [6.594, 7.141, 14.132], [4.956, 1.129, 13.073], [9.78, 4.986, 15.249], [10.324, 0.199, 16.709], [4.056, 6.073, 17.126], [5.783, 4.018, 17.659], [8.342, 8.253, 13.588], [3.919, 1.376, 21.052], [6.154, 2.297, 17.573], [4.62, 9.86, 18.603], [5.198, 4.176, 20.282], [4.841, 10.102, 14.072], [6.198, 9.54, 14.782], [1.98, 4.667, 13.762], [3.013, 5.216, 16.044], [8.286, 5.884, 15.693], [8.02, 7.405, 18.157], [4.687, 8.746, 12.824], [0.986, 3.046, 18.665], [5.44, 6.317, 18.675], [9.54, 9.753, 15.426], [1.631, 3.359, 14.553], [7.176, 3.675, 21.068], [2.68, 1.968, 16.168], [3.684, 10.067, 15.242]]}, "structure_after_r2SCAN": {"cell_angstrom": [10.5, 10.5, 30.0], "elements": "O Si Si O O O Si O O O O Si O Si Si O Si Si O O O Si Si O O O O O O O O O Si O O O Si Si O O O Si O O O O Si O Si O Si O O O O Si O O Si Si O O Si Si O O Si O Si O O O Hf O O Hf O O Hf O O O Hf Hf Hf O O Hf O O Hf O O Hf O O O Hf O O O O O O Hf Hf O O O O O O O O O O O Hf Hf O O O O O O Hf Hf O O Hf O O Hf Hf Hf O O O O Hf O Hf Hf Hf O La O V V V O O O V O La V O V O O O O O O O O O O O", "tags": "11011110011110101111101110110111100101000000001100000110011111001001000012212211222112212211122211111112211121121222122111212212221122222111122111111111111111111111111111", "positions_angstrom": [[1.388, 2.552, 9.813], [2.103, 8.222, 9.427], [0.545, 3.571, 8.912], [3.834, 4.919, 13.572], [10.387, 4.569, 10.002], [8.007, 2.579, 11.947], [4.386, 1.839, 11.721], [4.433, 6.752, 5.325], [5.133, 9.379, 5.821], [7.213, 9.903, 9.828], [4.836, 5.469, 9.526], [9.704, 5.774, 10.808], [8.898, 0.413, 13.161], [8.955, 9.348, 6.961], [4.769, 4.869, 12.285], [5.259, 4.156, 5.381], [0.912, 8.046, 11.996], [9.347, 9.45, 13.728], [2.41, 7.615, 12.475], [5.107, 1.15, 10.43], [8.684, 5.148, 11.885], [8.358, 6.497, 8.215], [3.842, 7.884, 11.773], [4.565, 3.461, 11.49], [2.777, 1.614, 11.742], [4.256, 7.725, 7.762], [8.908, 6.664, 9.717], [0.148, 6.666, 11.718], [6.817, 6.023, 8.139], [9.293, 3.681, 14.305], [0.288, 9.072, 13.041], [2.183, 7.59, 19.525], [6.169, 0.61, 9.361], [9.848, 2.943, 7.937], [9.446, 10.3, 8.175], [6.37, 4.727, 12.666], [4.066, 5.213, 5.759], [1.535, 2.613, 11.452], [5.896, 3.523, 7.791], [5.955, 1.586, 5.866], [10.474, 4.151, 5.648], [6.244, 3.152, 6.245], [1.408, 8.662, 7.998], [2.59, 8.597, 5.758], [10.284, 9.016, 6.036], [8.441, 7.936, 7.535], [7.51, 4.08, 11.65], [9.43, 0.758, 10.611], [6.064, 0.06, 6.479], [7.864, 3.404, 6.059], [1.165, 8.214, 6.465], [2.559, 4.74, 5.311], [1.379, 4.453, 7.814], [7.463, 1.576, 8.963], [0.194, 2.18, 12.225], [1.242, 4.994, 6.263], [0.971, 6.608, 6.294], [2.429, 6.615, 9.251], [9.242, 1.505, 12.045], [8.512, 0.363, 9.377], [4.7, 6.469, 11.802], [7.003, 4.195, 10.109], [9.262, 3.897, 6.723], [3.867, 6.323, 8.552], [3.54, 8.559, 10.293], [5.434, 0.229, 7.979], [4.122, 8.143, 6.164], [1.007, 8.702, 10.504], [6.134, 4.733, 8.852], [9.126, 5.378, 7.365], [7.634, 10.082, 6.322], [3.843, 5.244, 7.358], [2.273, 3.421, 17.002], [5.607, 7.47, 22.71], [5.606, 10.193, 22.516], [7.177, 5.675, 17.339], [9.107, 7.47, 22.708], [7.359, 4.984, 24.471], [5.466, -0.006, 20.261], [8.524, 4.512, 18.374], [9.109, 10.193, 22.517], [0.356, 2.543, 24.521], [9.107, 3.691, 24.098], [2.247, 1.968, 19.933], [1.842, 9.303, 20.5], [3.856, 4.984, 24.472], [9.105, 2.219, 22.708], [8.831, 4.403, 20.499], [3.856, 7.792, 24.523], [7.356, 2.542, 24.527], [3.336, 0.361, 17.176], [9.541, 0.474, 18.158], [7.794, 2.188, 16.872], [9.108, 8.94, 24.1], [0.357, 7.792, 24.523], [0.358, 10.234, 24.474], [9.356, 2.518, 19.772], [8.147, 7.861, 19.846], [2.194, 0.028, 19.034], [7.712, 6.194, 20.758], [3.46, 2.202, 18.299], [10.424, 1.639, 16.088], [3.821, 9.107, 20.776], [0.356, 4.984, 24.472], [2.108, 3.69, 24.098], [4.367, 7.826, 19.288], [3.953, 6.259, 20.828], [5.216, 1.214, 16.401], [7.357, 10.233, 24.474], [1.372, 10.003, 16.716], [7.388, 0.558, 20.851], [9.109, 4.944, 22.514], [9.819, 9.019, 20.081], [2.108, 10.193, 22.517], [5.608, 4.944, 22.515], [5.608, 2.219, 22.711], [6.023, 1.628, 18.979], [5.608, 3.69, 24.098], [7.356, 6.355, 22.998], [0.225, 5.74, 20.741], [0.695, 5.7, 14.224], [0.638, 0.874, 20.902], [2.108, 2.218, 22.709], [3.095, 5.057, 18.346], [3.857, 2.543, 24.524], [3.857, 1.104, 23.0], [9.266, 0.493, 20.221], [7.358, 7.792, 24.525], [2.106, 4.944, 22.515], [2.107, 8.94, 24.099], [6.323, 8.582, 20.006], [2.879, 3.722, 20.507], [0.356, 6.354, 22.997], [5.608, 8.94, 24.1], [0.356, 1.104, 22.998], [2.106, 7.47, 22.707], [3.857, 10.234, 24.475], [5.656, 6.202, 15.954], [1.831, 4.153, 11.964], [9.55, 2.755, 17.771], [3.589, 7.465, 17.227], [7.356, 1.104, 23.0], [3.856, 6.355, 22.997], [2.144, 5.559, 20.203], [0.114, 4.241, 16.562], [6.653, 7.137, 14.034], [4.999, 1.186, 13.068], [9.835, 4.91, 15.14], [10.323, 0.069, 16.576], [4.115, 5.932, 16.985], [5.793, 3.916, 17.465], [8.359, 8.258, 13.344], [3.953, 1.244, 20.882], [6.162, 2.196, 17.38], [4.659, 9.728, 18.424], [5.234, 4.061, 20.135], [4.906, 10.124, 14.031], [6.263, 9.521, 14.709], [2.034, 4.654, 13.675], [3.074, 5.059, 15.912], [8.35, 5.817, 15.566], [8.048, 7.298, 18.023], [4.748, 8.831, 12.727], [1.01, 2.902, 18.515], [5.487, 6.199, 18.516], [9.499, 9.593, 15.341], [1.726, 3.288, 14.379], [7.217, 3.545, 20.915], [2.613, 1.813, 16.042], [3.706, 9.942, 15.138]]}, "run_times": ["melt and quench of 2 cells with the learned potential PET-MAD, 64 runs (170 atoms): 3,049 to 9,246 s each on 4 vCPUs (AMD EPYC).", "r²SCAN relaxation, 128 runs (170 atoms): 120 to 1,245 s each on 16 vCPUs (AMD EPYC, Intel Xeon).", "HSE06 single point, 4 runs (170 atoms): 857 to 1,393 s each on 16 vCPUs (AMD EPYC, Intel Xeon)."]}